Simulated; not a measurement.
{"formula": "Y2CuGe6", "space_group": "Amm2", "property": "electron–phonon coupling and superconductivity", "method": {"name": "An attempt at harmonic phonons and their coupling to the electrons by linear response in r²SCAN, without spin–orbit coupling", "program": "dft", "known_error": "In our tests, several metals that have been made had an imaginary phonon in PBEsol, and of the 48 that didn't, three had one in r²SCAN."}, "notes": ["The remaining notes are on the crystal's structure and ground state.", "A real form can lie above another if it is made at high pressure or temperature. DFT can also misrank two forms, as r²SCAN puts rutile above anatase, and hcp Co above bcc."], "caution": "The crystal's structure or ground state is in some doubt; see the notes after the results.", "values": {"electron_phonon_coupling_lambda": null, "superconducting_temperature_K": null}, "structure": {"cell": {"a": 4.095, "b": 4.008, "c": 21.331}, "sites": [["Y", "2a", 0, 0, 0], ["Y", "2a", 0, 0, 0.3346], ["Cu", "2b", 0.5, 0, 0.5563], ["Ge", "2a", 0, 0, 0.6155], ["Ge", "2a", 0, 0, 0.7307], ["Ge", "2b", 0.5, 0, 0.1162], ["Ge", "2b", 0.5, 0, 0.2319], ["Ge", "2b", 0.5, 0, 0.4479], ["Ge", "2b", 0.5, 0, 0.8767]], "relaxed_in": "r²SCAN", "starting_structure": "a calculated one from the Materials Project"}, "ground_state": {"method": "r²SCAN", "program": "dft", "energy_above_hull_meV_per_atom": 67, "magnetic_order": "none"}, "notes_on_the_results": {"notes": ["No value is given. In r²SCAN it has an imaginary harmonic phonon, of 8.5i meV at Γ. The crystal may distort, or be held by its atoms' own motion, or the functional may be wrong. In that phonon, Ge has 79% of the atoms' mean square displacement and Cu 21%. That displacement is 100% along a. Of the mean square motion between Ge and its nearest neighbours (Cu and Ge), 1% is along the bonds and the rest across them.", "The remaining notes are on the crystal's structure and ground state.", "The crystal lies 67 meV per atom above another structure of this formula, one built by analogy with a form of Dy₂PdGe₆, in space group Cmce."]}, "run_times": {"this_property": ["r²SCAN single point, 2 runs (9 atoms): 8 s (60 k-points) and 32 s (560 k-points) on 4 vCPUs (AMD EPYC).", "r²SCAN relaxation (9 atoms, 243 k-points, 4 steps): 10 s on 16 vCPUs (AMD EPYC).", "r²SCAN DFPT electron–phonon coupling with its ground state, Boltzmann resistivity and Eliashberg equations, stopped early after an imaginary phonon (9 atoms, 243 k-points, 9-point q-mesh): 4.9 min on 60 vCPUs (Intel Xeon).", "Together these used 5.0 vCPU-hours."]}}